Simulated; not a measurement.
{"formula": "Cs3(B12H12)Cl", "space_group": "R-3m", "property": "Bader charges", "method": {"name": "r²SCAN, with Bader's analysis of the density", "program": "our DFT code", "known_error": "In our tests on over 100 crystals, our DFT code's and VASP's mean charges of an element differed by 0.01 e in the median, and by about 0.3 e at most, in perchlorates, where our DFT code's match a calculation with all the electrons."}, "notes": ["A Bader charge is not an oxidation state: in a salt it's usually smaller, and in an alloy it also counts how the atoms share the space.", "Our own script averages the atoms' charges, and gives any maximum of the density on a bond between two like atoms of a non-metal or metalloid to those atoms.", "The remaining notes are on the crystal's structure and ground state.", "The gap in r²SCAN is typically 20 to 30% too narrow, by our tests."], "structure": {"cell": {"a": 10.387, "c": 11.784}, "sites": [["Cs", "9d", 0.5, 0, 0.5], ["B", "18h", 0.0569, 0.9431, 0.3862], ["B", "18h", 0.0922, 0.9078, 0.5271], ["H", "18h", 0.0976, 0.9024, 0.306], ["H", "18h", 0.1575, 0.8425, 0.5473], ["Cl", "3a", 0, 0, 0]], "relaxed_in": "r²SCAN", "starting_structure": "a calculated one from the Materials Project"}, "values": {"mean_charges_e": {"Cs": 0.88, "B": 0.5, "H": -0.65, "Cl": -0.86}, "mean_basin_volumes_Å3": {"Cs": 37.9, "B": 6.7, "H": 11.0, "Cl": 39.6}}, "ground_state": {"method": "r²SCAN", "program": "our DFT code", "energy_above_hull_meV_per_atom": 0, "magnetic_order": "none"}, "run_times": {"this_property": ["Our DFT code, r²SCAN single point with Bader charges (28 atoms, 112 k-points): 36 s on 4 vCPUs (AMD EPYC)."]}}